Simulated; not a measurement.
{"formula": "CaMnIn5", "space_group": "P4/mmm", "property": "magnetic moments under pressure", "method": {"name": "r²SCAN, from cells of slightly less and more volume with the shape and atoms relaxed, at 0 K", "program": "dft", "known_error": "In our tests of r²SCAN on three strongly magnetic metals, the net moment's fall with pressure was within 12% of the measured one in two of them, but three times too small in YFe₂, and in 29 crystals whose d ln m/d ln V was 1 or more, another meta-GGA found no magnetic order in half, and typically differed by a factor of two in the rest."}, "notes": ["The remaining notes are on the crystal's structure and ground state.", "r²SCAN can give a metal moments that are too large, or that the real one lacks, and can choose the wrong order."], "caution": "The crystal's structure or ground state is in some doubt; see the notes after the results.", "values": {"log_moment_slope_with_log_volume": 0.56, "hydrostatic_bulk_modulus_GPa": 45.9}, "structure": {"cell": {"a": 4.738, "c": 7.594}, "sites": [["Ca", "1a", 0, 0, 0], ["Mn", "1b", 0, 0, 0.5], ["In", "1c", 0.5, 0.5, 0], ["In", "4i", 0, 0.5, 0.2969]], "relaxed_in": "r²SCAN", "starting_structure": "a calculated one from the Alexandria database"}, "ground_state": {"method": "r²SCAN", "program": "dft", "energy_above_hull_meV_per_atom": 16, "magnetic_order": "ferromagnetic", "kind_of_order_is_decided_in_this_method": false}, "notes_on_the_results": {"notes": ["With 2% less and more volume (steps of 0.02 in ln V), and the shape and atoms relaxed, in the same magnetic order, the pressure changes by +0.96 and −0.87 GPa, which is a bulk modulus of 45.9 GPa. Each 1% of volume changes a by 0.37% and c by 0.27%.", "The integral of the spin density's size, which is 0.67 μB per atom, changes by −1.14% when squeezed and by +1.09% when stretched, so d ln m/d ln V is 0.56. The net moment changes by −0.049 and +0.050 μB per formula unit.", "The remaining notes are on the crystal's structure and ground state.", "The magnetic order is undecided, since the lowest states are too close to rank with confidence."]}, "run_times": {"this_property": ["r²SCAN relaxation in a fixed cell, 7 runs (7 atoms, 512 k-points, spin-polarised): from 5 s (1 step) to 22 s (3 steps) on 16 vCPUs, summing to 81 s."]}}